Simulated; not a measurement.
{"formula": "Ag2Co3(P2O7)2", "space_group": "P-1", "property": "electronic permittivity and Born charges", "method": {"name": "HSE06 perturbation theory, with the ions held, on the structure from r²SCAN+U (U = 2.3 eV on Co), in its magnetic order", "program": "dft", "known_error": "In our tests of HSE06 on 15 magnetic insulators, beside four in which it gave no value or didn't finish, the electronic permittivity was typically 6% from the measured one, and no crystal's mean error was much over 10%, except in two compounds of Eu, whose values were 20 and 51% too high."}, "notes": ["The indices and the reflectance, at normal incidence, hold well below the gap and above the vibrations, and the polarisability is by Clausius and Mossotti's relation. A single permittivity is a mean over directions, and the single index and the reflectance follow from the mean electronic permittivity. The principal indices are listed lowest first, and the birefringence is their spread.", "Tensors have x along a and y in the plane of a and b, and a Born tensor is that of the atom at its site's listed position, with a row for each direction of the field. An element's sites are numbered in the structure's order.", "The structure's stability wasn't tested in HSE06.", "The remaining notes are on the crystal's structure and ground state.", "In our tests on oxides, the gap in r²SCAN with a U missed measured ones by 0.5 eV on average, and was about as often too wide as too narrow.", "r²SCAN+U can choose the wrong magnetic order, or give one to a crystal that really has none."], "caution": "The crystal's structure or ground state is in some doubt; see the notes after the results.", "structure": {"cell": {"a": 5.326, "b": 6.421, "c": 16.422, "alpha": 81.02, "beta": 81.14, "gamma": 72.78}, "sites": [["Ag", "2i", 0.1067, 0.2689, 0.4767], ["Ag", "2i", 0.4052, 0.7309, 0.6315], ["Co", "2i", 0.0263, 0.6393, 0.3011], ["Co", "2i", 0.2015, 0.2824, 0.0872], ["Co", "2i", 0.2336, 0.9581, 0.841], ["P", "2i", 0.1791, 0.1031, 0.2793], ["P", "2i", 0.2932, 0.7818, 0.0418], ["P", "2i", 0.3622, 0.4261, 0.8248], ["P", "2i", 0.4217, 0.761, 0.4138], ["O", "2i", 0.0175, 0.0239, 0.727], ["O", "2i", 0.0397, 0.3073, 0.3226], ["O", "2i", 0.1192, 0.9855, 0.0809], ["O", "2i", 0.1588, 0.6029, 0.0499], ["O", "2i", 0.1742, 0.6494, 0.8438], ["O", "2i", 0.2134, 0.2849, 0.7959], ["O", "2i", 0.2816, 0.3463, 0.593], ["O", "2i", 0.2605, 0.613, 0.3977], ["O", "2i", 0.3066, 0.8678, 0.4927], ["O", "2i", 0.351, 0.1411, 0.1988], ["O", "2i", 0.3957, 0.5519, 0.2317], ["O", "2i", 0.3957, 0.9577, 0.3383], ["O", "2i", 0.4098, 0.8417, 0.9531], ["O", "2i", 0.4427, 0.3009, 0.9131]], "relaxed_in": "r²SCAN+U (U = 2.3 eV on Co)", "starting_structure": "a measured one from the Crystallography Open Database"}, "values": {"electronic_permittivity": 3.15, "refractive_index": 1.77, "principal_refractive_indices": [1.762, 1.775, 1.785], "birefringence": 0.022, "reflectance_below_the_gap": 0.078, "electronic_polarisability_Å3_per_formula_unit": 26.2, "electronic_permittivity_tensor": [[3.17, -0.01, -0.03], [-0.01, 3.15, 0], [-0.03, 0, 3.12]], "born_charges_e": [{"site": "Ag1", "mean": 1.4, "tensor": [[1.43, 0.06, 0.09], [0.04, 1.41, -0.04], [0.05, 0.02, 1.36]]}, {"site": "Ag2", "mean": 1.4, "tensor": [[1.4, 0.01, 0.02], [-0.08, 1.4, 0.03], [0.03, -0.02, 1.39]]}, {"site": "Co1", "mean": 2.45, "tensor": [[2.6, -0.07, -0.03], [-0.01, 2.44, 0], [0, -0.05, 2.3]]}, {"site": "Co2", "mean": 2.43, "tensor": [[2.46, 0, -0.26], [-0.06, 2.57, -0.08], [-0.29, -0.02, 2.27]]}, {"site": "Co3", "mean": 2.45, "tensor": [[2.44, 0.06, 0.03], [0.04, 2.47, -0.07], [-0.03, -0.05, 2.44]]}, {"site": "P1", "mean": 3.81, "tensor": [[3.63, 0.07, -0.08], [-0.18, 3.78, 0.08], [0.18, 0.1, 4.01]]}, {"site": "P2", "mean": 3.89, "tensor": [[3.65, -0.08, -0.09], [-0.07, 3.92, 0.17], [0.19, -0.06, 4.11]]}, {"site": "P3", "mean": 3.85, "tensor": [[3.84, -0.18, 0.35], [0.06, 3.88, 0.06], [-0.15, 0.03, 3.82]]}, {"site": "P4", "mean": 3.62, "tensor": [[3.68, -0.14, 0.15], [0.16, 3.7, -0.1], [-0.03, 0.03, 3.47]]}, {"site": "O1", "mean": -1.78, "tensor": [[-2.05, -0.52, -0.2], [-0.49, -1.92, -0.01], [-0.28, -0.06, -1.38]]}, {"site": "O2", "mean": -1.82, "tensor": [[-1.51, 0.03, 0.07], [0.05, -2.36, -0.5], [0.06, -0.4, -1.58]]}, {"site": "O3", "mean": -1.84, "tensor": [[-1.56, 0.3, 0.31], [0.23, -2.47, -0.59], [0.25, -0.53, -1.5]]}, {"site": "O4", "mean": -1.7, "tensor": [[-1.65, -0.66, 0.08], [-0.63, -2.2, 0.22], [0.03, 0.21, -1.24]]}, {"site": "O5", "mean": -1.84, "tensor": [[-1.65, 0.4, 0.24], [0.39, -2.56, -0.34], [0.23, -0.26, -1.33]]}, {"site": "O6", "mean": -1.8, "tensor": [[-1.96, -0.57, -0.48], [-0.63, -1.97, -0.05], [-0.45, -0.11, -1.47]]}, {"site": "O7", "mean": -1.75, "tensor": [[-2.39, 0.46, 0.17], [0.54, -1.43, -0.16], [0.02, -0.11, -1.43]]}, {"site": "O8", "mean": -1.79, "tensor": [[-2.08, -0.45, -0.22], [-0.57, -1.9, -0.22], [-0.2, -0.17, -1.4]]}, {"site": "O9", "mean": -1.72, "tensor": [[-1.44, 0.05, 0], [0.08, -1.69, -0.27], [0.12, -0.44, -2.04]]}, {"site": "O10", "mean": -1.78, "tensor": [[-1.74, 0.14, 0.5], [0.13, -1.17, 0.12], [0.55, 0.09, -2.42]]}, {"site": "O11", "mean": -1.71, "tensor": [[-2.02, 0.14, 0.61], [0.12, -1.23, -0.02], [0.78, 0.04, -1.88]]}, {"site": "O12", "mean": -1.98, "tensor": [[-1.47, 0.31, -0.56], [0.3, -2.15, 1.11], [-0.61, 1.03, -2.31]]}, {"site": "O13", "mean": -1.82, "tensor": [[-1.6, 0.17, 0.32], [0.15, -1.2, 0.06], [0.5, 0.11, -2.66]]}, {"site": "O14", "mean": -1.94, "tensor": [[-2.0, 0.47, -1.02], [0.46, -1.3, 0.59], [-0.96, 0.62, -2.52]]}]}, "ground_state": {"method": "r²SCAN+U", "program": "dft", "energy_above_hull_meV_per_atom": 0, "magnetic_order": "antiferromagnetic", "kind_of_order_is_decided_in_this_method": false}, "notes_on_the_results": {"notes": ["The remaining notes are on the crystal's structure and ground state.", "The magnetic order is undecided, since the lowest states are too close to rank with confidence."]}, "run_times": {"this_property": ["HSE06 single point (46 atoms, 12 k-points, spin-polarised): 61 min on 16 vCPUs (AMD EPYC).", "HSE06 DFPT permittivity and Born charges with their ground state (46 atoms, 12 k-points, further k-points of its own for the field's response, spin-polarised): 27 min on 32 vCPUs (AMD EPYC).", "Together these used 31 vCPU-hours."]}}